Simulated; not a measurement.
{"capacitor": "A film of polar (Pca2₁) Hf₀.₅Zr₀.₅O₂ (111), 6 cation planes thick, at the polar bulk's lattice, between Re(0001) electrodes", "model": "It's a periodic stack at 0 K, which starts as one domain with abrupt, coherent interfaces, though the search may move their outermost anions. One slab of the electrode joins the film's top to the next image's bottom, which shorts the capacitor. The cell's area is 45.3 Å², each plane has 4 of the film's cations, and the electrodes are strained onto it. The alloy is one ordered arrangement, with the same composition in every layer, so its gap can differ from a random alloy's. Unless a change is named, the film starts stoichiometric, with each face ending in a whole plane of O, one for each outermost cation. Its polar axis is at about 55° to its normal. Polarisation is counted from the cubic fluorite's, with every O kept between its two planes of cations.", "method": "Plane-wave PAW DFT in VASP 6.6.1 at 520 eV, with 4 irreducible k-points, Gaussian smearing of 0.15 eV and no spin. For each face the learned potential PET-MAD proposed structures, from a basin-hopping search of the registry and the outermost atoms' places, at one orientation of the electrode. Where it found several low ones, they were ranked by three DFT steps each, in a film of 4 cation planes whose middle was held as in the bulk. The whole stack's atoms and its third cell vector were then relaxed in r²SCAN+rVV10, with PET-MAD proposing the steps. Every other method is a single point on that structure. A barrier is the distance from the Fermi level to the film's band edge, extrapolated to its outermost cations along the straight line of the electrostatic potential at its middle's atoms, whose slope is the field. In a polar (001) fluorite that line is fitted with a tail from each face, which falls to 31% a plane, so its field is the one that the middle would have without the faces' distortions. r²SCAN+rVV10's edges are those of a crystal that repeats the film's middle, on a Γ-centred mesh and without spin–orbit coupling. Each other method's edges are those, moved by its difference from r²SCAN+rVV10 in the bulk. r²SCAN+rVV10, PBEsol, LDA and RPBE, whose gaps are too small, are each self-consistent in the whole stack, as is TASK, whose gap is wider. The values with HSE06's edges keep r²SCAN+rVV10's potential and Fermi level in the stack. The polarisation is the Berry phase of the crystal that repeats the middle, and the displacement field adds the electrons' response to the film's field, by PBEsol's optical permittivity. A layer's offset is null where it lacks a fifth or more of the bulk's anions. A contact is a pair within 1.2 times the sum of its covalent radii, and isn't a bond where anions lie between two metals.", "known_errors": "These ideal interfaces miss our marks against measured ones, which are rough, oxidised and full of defects. Our 52 barriers with HSE06's edges are a mean of 0.6 eV (28%) off, counting three that we couldn't calculate as wholly wrong, and their changes between electrodes 0.47 eV (94%), with 71% of signs right. In GaN the Fermi level always came out too near the valence band, by up to 1.2 eV. In our own tests, HSE06 in the whole stack differed from its edges alone by a mean of 0.15 eV, and by up to 0.7 (25%). An electrode twice as thick moved two stacks' barriers by up to 0.07 eV (3%), and Quantum ESPRESSO matched VASP's PBEsol barriers to a mean of 0.01 eV (under 1%). The barriers' changes on switching also miss our mark. Eight are a mean of 0.7 eV (130%) from measured ones, which is worse than guessing no change. SrRuO₃'s screening length on BaTiO₃ is 2.1 and 3.4 times two measured ones. An electrode twice as thick moved two stacks' changes by 0.05 eV (14 and 10%). Faces of nearly the same energy can have very different barriers, and the search can miss a lower one. Between HfO₂, Hf₀.₅Zr₀.₅O₂ and ZrO₂ on one electrode, beyond the usual shift between those films, 30% of the barriers differed by over 0.25 eV (14% of their mean), and the worst by 2.5 eV, which can reverse the change on switching. So such a difference may come from the face that was found, and not from the film or electrode.", "numerical_checks": "The relaxation took 7 DFT points, and left a largest force of 0.017 eV/Å. A single point with spin ended with no moment over 0.05 µB. A finer k-mesh moves PBEsol's barriers by up to 0.019 eV (0.5% of its gap), and the voltage across the film from 0.142 to 0.126 V (by 12%).", "the_film's_bulk": {"lattice": "stress-free", "atoms_in_its_cell": 12, "that_cell's_r²SCAN+rVV10_edges_A": [5.245, 5.035, 5.057], "angles_deg": [90.0, 90.0, 90.0], "gaps_eV": {"r²SCAN+rVV10": 4.59, "PBEsol": 4.03, "LDA": 3.97, "RPBE": 4.14, "TASK": 5.33, "HSE06": 5.75}, "the_polar_phase's_r²SCAN+rVV10_polarisation_across_the_film_uC_per_cm2": 31.9, "its_PBEsol_optical_permittivity": 5.31}, "the_electrodes": {"crystal": "hcp Re", "face": "Re(0001)", "r²SCAN+rVV10_bulk_a_b_c_A": [2.756, 2.756, 4.456], "principal_strains_to_fit_the_film_percent": [0.5, -2.1], "atomic_planes": 6, "atoms_in_its_first_plane": {"Re": 7}}, "on_switching": {"about": "The downward state is the upward one inverted. Each polarity has its own lowest interfaces, so these include any change in their bonding or registry, which a real electrode may not follow. The effective screening length is ε₀ times the barrier's change over the displacement field's, and is negative where that bonding outweighs the imperfect screening.", "either_electrode": {"electron_barrier_with_the_polarisation_pointing_away_less_towards_it_eV": {"r²SCAN+rVV10": -0.15, "PBEsol": -0.14, "LDA": -0.14, "RPBE": -0.15, "TASK": -0.14, "the_methods_agree_in_sign": "yes", "PBEsol_on_a_finer_k-mesh": -0.13}, "r²SCAN+rVV10_effective_screening_length_A": -0.02}}, "polarised_upwards": {"outcome": "It stays polar, with 107% of the bulk's polarisation across its middle.", "between_the_outermost_cation_planes_A": 14.74, "barriers_at_the_bottom_and_top_eV": {"HSE06's edges on r²SCAN+rVV10's line-up": {"for_electrons": [2.07, 2.22], "for_holes": [3.68, 3.52]}, "r²SCAN+rVV10": {"for_electrons": [1.64, 1.8], "for_holes": [2.94, 2.79]}, "PBEsol": {"for_electrons": [1.4, 1.55], "for_holes": [2.61, 2.47]}, "LDA": {"for_electrons": [1.35, 1.49], "for_holes": [2.62, 2.48]}, "RPBE": {"for_electrons": [1.47, 1.61], "for_holes": [2.67, 2.52]}, "TASK": {"for_electrons": [1.98, 2.13], "for_holes": [3.33, 3.19]}, "PBEsol_on_a_finer_k-mesh": {"for_electrons": [1.42, 1.55], "for_holes": [2.6, 2.47]}}, "upward_field_in_the_film_MV_per_cm": {"r²SCAN+rVV10": 1.1, "PBEsol": 1.0, "LDA": 0.9, "RPBE": 1.0, "TASK": 1.0}, "r²SCAN+rVV10_in_the_middle": {"upward_polarisation_of_its_structure_at_no_field_uC_per_cm2": 34.2, "upward_displacement_field_uC_per_cm2": 34.7, "strain_across_the_film_percent": 0.0}, "r²SCAN+rVV10_cation_planes_from_the_bottom": {"height_A": [0.0, 2.96, 5.91, 8.86, 11.8, 14.74], "cations'_offset_above_their_layer's_anions_A": [0.16, 0.19, 0.18, 0.18, 0.17, 0.24], "that_offset_in_the_bulk_A": [0.17, 0.17, 0.17, 0.17, 0.17, 0.17], "states_at_the_Fermi_level_per_eV_and_cation": [0.051, 0.0028, 0.00015, 0.00032, 0.0049, 0.1], "nearest_phase_of_each_layer": [null, "polar upwards", "polar upwards", "polar upwards", "polar upwards", "polar upwards, but distorted"], "cations'_mean_Bader_charge_e": [2.57, 2.67, 2.67, 2.67, 2.67, 2.52]}, "r²SCAN+rVV10_interfaces": {"bottom": {"outermost_cations_to_the_electrode's_first_plane_A": 2.96, "that_plane's_buckling_A": 0.22, "outermost_non-metals'_heights_beyond_those_cations_A": {"O": [0.7, 0.82, 0.82, 0.96]}, "contacts_from_the_film_to_the_electrode": [{"pair": "O–Re", "per_nm2": 11.0, "shortest_and_mean_A": [2.03, 2.25]}, {"pair": "Hf–Re", "per_nm2": 15.5, "shortest_and_mean_A": [3.06, 3.46]}, {"pair": "Zr–Re", "per_nm2": 15.5, "shortest_and_mean_A": [3.13, 3.45]}], "Bader_charge_of_the_electrode's_nearer_half_e_per_nm2": 1.58, "outermost_non-metals'_mean_Bader_charges_e": {"O": -1.26}, "search": "PET-MAD relaxed 192 structures, and DFT tried 3. In J/m² over the chosen one they had 0.00, 0.16, 0.16 in r²SCAN+rVV10, roughly, and 0.00, 0.13, 0.15 on PET-MAD."}, "top": {"outermost_cations_to_the_electrode's_first_plane_A": 2.89, "that_plane's_buckling_A": 0.33, "outermost_non-metals'_heights_beyond_those_cations_A": {"O": [-0.23, 0.66, 0.67, 0.76]}, "contacts_from_the_film_to_the_electrode": [{"pair": "O–Re", "per_nm2": 6.6, "shortest_and_mean_A": [2.07, 2.13]}, {"pair": "Hf–Re", "per_nm2": 13.3, "shortest_and_mean_A": [2.98, 3.35]}, {"pair": "Zr–Re", "per_nm2": 17.7, "shortest_and_mean_A": [3.14, 3.47]}], "Bader_charge_of_the_electrode's_nearer_half_e_per_nm2": -0.58, "outermost_non-metals'_mean_Bader_charges_e": {"O": -1.29}, "search": "PET-MAD relaxed 192 structures, and DFT tried 4. In J/m² over the chosen one they had 0.00, 0.03, 0.04, 0.03 in r²SCAN+rVV10, roughly, and 0.00, 0.00, 0.04, 0.08 on PET-MAD."}}, "r²SCAN+rVV10_structure": {"formula": "O48Hf12Zr12Re42", "cell_A": [[-3.486, 6.227, 0.0], [-7.27, 0.0, 0.0], [-3.367, -0.245, 31.675]], "only_these_atoms_are_printed": "those from 0.7 Å inside the outermost cations' planes to 3.7 Å outside", "atoms_x_y_z_A": "Re -5.92 2.85 -3.06; Re -3.88 1.11 -3.04; Re -6.41 0.25 -3.04; Re -7.95 4.62 -2.98; Re -1.25 1.93 -2.92; Re -5.36 5.51 -2.85; Re -3.32 3.78 -2.84; O -7.83 4.46 -0.96; O -1.06 1.64 -0.82; O -5.61 1.11 -0.82; O -3.29 4.18 -0.70; O -5.46 5.35 -0.46; Hf -3.52 6.21 -0.13; Zr -5.16 3.20 -0.05; Zr -7.33 6.21 -0.03; Hf -8.94 3.23 0.20; O -3.50 2.00 0.54; O -5.00 5.54 14.17; O -8.59 3.57 14.51; Hf -6.70 4.31 14.58; Zr -3.23 4.27 14.72; Zr -1.04 1.32 14.82; Hf -4.89 1.39 14.82; O -6.51 0.11 15.40; O -2.96 1.81 15.40; O -5.03 3.42 15.50; Re -3.01 1.44 17.44; Re -5.83 0.48 17.50; Re -5.12 3.28 17.57; Re -7.22 5.07 17.68; Re -7.69 2.43 17.69; Re -4.57 5.91 17.75; Re -2.47 4.08 17.76"}}, "run_times": ["r²SCAN+rVV10 relaxation of the film's bulk crystal in VASP (12 atoms): 830 s on 32 vCPUs (AMD EPYC).", "r²SCAN+rVV10, PBEsol, LDA, RPBE, TASK band edges of the film's bulk crystal in VASP (12 atoms): 117 s on 32 vCPUs (AMD EPYC).", "HSE06 band edges of the film's bulk crystal in VASP (12 atoms): 3,415 s on 32 vCPUs (AMD EPYC).", "r²SCAN+rVV10 Berry phases and PBEsol optical permittivity of the film's bulk crystal in VASP (12 atoms): 938 s on 32 vCPUs (AMD EPYC).", "r²SCAN+rVV10 relaxation of an electrode's bulk crystal in VASP (2 atoms): 252 s on 16 vCPUs (AMD EPYC).", "search for an interface's structure with the learned potential PET-MAD, 2 runs (78 atoms): 348 to 489 s each on 32 vCPUs (AMD EPYC, Intel Xeon).", "first relaxation of a capacitor with the learned potential PET-MAD, 7 runs (90 to 114 atoms): 13 to 27 s each on 8 vCPUs (AMD EPYC).", "r²SCAN+rVV10 relaxation of a capacitor in VASP, with steps from PET-MAD, 8 runs (90 to 114 atoms): 1,391 to 4,908 s each on 32 vCPUs (AMD EPYC, Intel Xeon).", "r²SCAN+rVV10 single point of a capacitor in VASP, with Bader charges by critic2 (114 atoms): 1,865 s on 32 vCPUs (AMD EPYC).", "PBEsol, LDA, RPBE single points of a capacitor in VASP (114 atoms): 1,962 s on 32 vCPUs (AMD EPYC).", "PBEsol single point of a capacitor in VASP (114 atoms): 1,962 s on 32 vCPUs (AMD EPYC).", "r²SCAN+rVV10 single point of a capacitor with spin in VASP (114 atoms): 3,340 s on 32 vCPUs (AMD EPYC).", "TASK single point of a capacitor in VASP (114 atoms): 1,021 s on 32 vCPUs (AMD EPYC).", "r²SCAN+rVV10 band edges and Berry phase of a crystal that repeats the film's middle in VASP (12 atoms): 104 s on 32 vCPUs (Intel Xeon)."]}